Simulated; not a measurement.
{"material": "amorphous Fe₇₁Zr₁₄Co₉Si₆", "nominal_atomic_percent": {"Co": 9.0, "Fe": 71.0, "Si": 6.0, "Zr": 14.0}, "how_its_cells_were_made": "The learned potential PET-OMat-S 1.0 cooled 4 melts of about 100 atoms (starting temperature 1700 to 1900 K) at 19 to 60 K/ps, with its pressure corrected to DFT's, to 45% of their starting temperature, and then to 300 K in a few ps. VASP, in r²SCAN at one k-point, with collinear spin from a ferromagnetic start, then relaxed each glass's atoms and volume at 0 K. So fast a quench leaves more disorder than a real glass has, and the composition may really crystallise or unmix.", "cell": "Number 2 of 4. One cell's values scatter about the glass's.", "atoms_in_the_cell": {"Co": 10, "Fe": 72, "Si": 6, "Zr": 14}, "structure": {"method": "A learned potential's quench, relaxed in r²SCAN by VASP.", "cubic_cell_side_angstrom": 11.061, "positions_angstrom": {"Co": [[4.83, 3.82, 5.43], [4.14, 7.59, 2.41], [5.21, 6.27, 9.74], [7.25, 0.76, 6.05], [4.17, 5.59, 7.19], [3.68, 5.92, 4.1], [1.09, 5.02, 7.04], [7.74, 2.13, 1.21], [6.83, 0.43, 8.54], [2.43, 9.17, 7.1]], "Fe": [[1.68, 10.45, 3.77], [0.4, 11.03, 5.86], [8.13, 4.12, 2.63], [6.1, 7.68, 3.63], [2.93, 8.3, 4.33], [2.44, 5.27, 9.2], [4.62, 1.25, 9.45], [6.19, 2.71, 3.08], [3.54, 0.82, 2.84], [4.74, 3.99, 9.56], [3.29, 3.41, 7.69], [0.72, 1.79, 10.6], [10.42, 6.62, 6.3], [3.4, 8.17, 0.1], [3.81, 3.39, 3.34], [2.83, 2.84, 10.2], [8.25, 2.32, 7.77], [10.32, 5.37, 2.28], [0.98, 7.4, 8.0], [5.53, 2.18, 7.26], [2.82, 0.19, 11.04], [5.79, 5.17, 3.07], [7.97, 5.01, 9.03], [5.65, 7.3, 0.76], [1.04, 0.43, 1.73], [10.04, 3.82, 7.32], [0.98, 3.34, 8.74], [2.24, 2.58, 1.46], [1.6, 4.47, 2.85], [10.65, 8.4, 9.73], [0.83, 8.53, 5.34], [2.42, 4.21, 5.32], [6.58, 7.04, 7.99], [9.09, 10.92, 7.42], [10.72, 0.97, 3.79], [7.65, 6.5, 1.93], [6.15, 4.49, 7.63], [1.14, 6.12, 4.56], [0.91, 4.5, 0.22], [8.83, 4.84, 0.36], [0.02, 9.64, 7.77], [4.91, 10.12, 0.98], [9.81, 3.21, 9.83], [9.62, 1.72, 5.84], [0.92, 9.27, 0.65], [8.33, 8.73, 3.35], [11.06, 10.73, 10.04], [8.33, 5.51, 6.72], [5.0, 10.94, 6.91], [10.7, 9.48, 3.31], [7.63, 7.69, 5.71], [2.83, 9.59, 1.98], [3.16, 10.7, 5.45], [8.82, 10.8, 4.53], [6.4, 4.81, 0.57], [1.42, 7.01, 10.58], [7.22, 9.03, 1.17], [1.66, 2.15, 3.85], [3.41, 7.38, 8.66], [4.7, 9.84, 3.54], [1.02, 2.42, 6.33], [6.78, 0.22, 0.03], [9.02, 7.72, 7.92], [5.35, 1.13, 4.67], [6.03, 5.87, 5.53], [9.01, 1.03, 10.01], [7.12, 9.48, 7.21], [7.65, 6.98, 10.38], [10.69, 1.41, 8.16], [6.64, 0.08, 2.65], [8.17, 5.94, 4.22], [9.63, 8.98, 5.78]], "Si": [[1.97, 9.24, 9.48], [8.49, 1.79, 3.42], [2.49, 6.84, 6.3], [6.67, 9.85, 4.83], [3.39, 1.98, 5.73], [10.17, 7.23, 3.93]], "Zr": [[3.63, 5.18, 0.88], [4.91, 2.1, 0.93], [2.32, 0.69, 8.15], [8.3, 9.55, 9.74], [10.47, 4.1, 4.68], [4.83, 8.25, 6.19], [9.32, 10.84, 1.46], [7.35, 3.41, 5.33], [6.97, 2.74, 9.92], [9.78, 7.66, 1.03], [10.47, 5.74, 9.27], [10.45, 2.76, 1.67], [1.5, 7.17, 2.25], [5.01, 9.47, 9.33]]}}, "density": {"method": "The volume that VASP's r²SCAN gave after the learned potential's quench.", "known_error": "Against 31 measured amorphous metals it was 3% high on average, and its root-mean-square error in a change was 9%.", "g_per_cm3": 7.43}}